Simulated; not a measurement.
{"formula": "AlN", "space_group": "P6_3mc", "property": "the optical frequencies, with the atoms that move in each", "method": {"name": "lattice dynamics at Γ, starting from the crystal as relaxed in r²SCAN+rVV10", "program": "our DFT code", "run_in": "r²SCAN+rVV10", "as_run": ["Our DFT code calculated the vibrations at Γ from displacements in r²SCAN+rVV10, for the relaxed crystal."], "in_general": "The harmonic frequencies at the zone centre of the primitive cell are calculated in the ground state's own method and magnetic order, for a metal or an insulator. They leave out the longitudinal shift, anharmonicity and the rest of the zone, so they can't show that a crystal is stable. Against 15 or more crystals' measurements, r²SCAN's and HSE06's highest frequency was typically 2 or 3% off, more if soft. Our DFT code gives the force constants, or VASP the forces on displaced atoms, from which our own scripts take them. The scripts impose the crystal's symmetry and the acoustic sum rule, and find the modes."}, "notes": ["Our DFT code calculated the vibrations at Γ from displacements in r²SCAN+rVV10, for the relaxed crystal."], "values": {"lowest_optical_vibration_at_Γ_in_cm⁻¹": 249, "highest_vibration_at_Γ_without_the_longitudinal_shift_in_cm⁻¹": 742}, "structure": {"cell": {"a": 3.103, "c": 4.972}, "sites": [["Al", "2b", "1/3", "2/3", 0], ["N", "2b", "1/3", "2/3", 0.3817]], "relaxed_in": "r²SCAN+rVV10", "starting_structure": "a measured one from the Crystallography Open Database"}, "notes_on_the_results": {"notes": ["Optical vibrations at Γ in cm⁻¹, each with the element that has the largest share of its kinetic energy: 249 (×2, 71% Al), 561 (100% Al), 624 (66% N), 668 (×2, 71% N), 681 (×2, 66% N), 742 (100% N). In a polar crystal these are the transverse frequencies.", "Each element's frequency in cm⁻¹, if one of its atoms moved in every primitive cell, all in step, with the other atoms held, as a root mean square over sites and directions: Al 430 and N 590. That leaves out the forces between an atom and its own copies, the nearest 3.1 Å away, so an atom that moved alone could be far faster. The root mean square of all the frequencies at Γ, with the three acoustic ones as zero, is 516 cm⁻¹."]}, "run_times": {"this_calculation": ["Our DFT code, r²SCAN+rVV10 finite-difference Γ-point phonons with their ground state (4 atoms, 320 k-points): 29 s on 4 vCPUs (Intel Xeon)."]}}